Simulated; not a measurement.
{"material": "amorphous Al₀.₆Dy₀.₄O₁.₅ on 4H-SiC", "family": "amorphous insulators on GaN and silicon carbide", "design": {"channel": "4H-SiC", "host": "Al", "guest": "Dy", "share": 0.4, "nitrogen": 0}, "what": "one periodic stack of amorphous Al₀.₆Dy₀.₄O₁.₅ and 4H-SiC(0001), with two interfaces", "formula": "Al24Dy16C120H24O72Si120", "method": "Quenched from the melt with the learned potential PET-MAD, and partly relaxed in r²SCAN (our DFT code) with the channel's inner planes held. The barriers use this stack's line-up, HSE06 edges for the channel, and dielectric-dependent PBE0 edges for the vibrating glass. The channel is two mirrored halves, whose backs are capped with hydrogen and face each other across a gap.", "check_against_measurements": {"summary": "Barriers for holes were compared with 18 photoemission values from three groups, mostly of simple oxides on GaN. A change of insulator within one group's values was 0.63 eV off, against 1.03 eV for predicting no change, but among the metal oxides alone it was hardly better than predicting no change. Barriers for electrons failed the same check (1.6 eV off, no better than no change), and oxynitrides, the interface's own dipole and the other properties are unchecked.", "properties": {"barrier for holes": {"bar": "missed, with an error in a change of 0.63 eV, where 0.5 was allowed and predicting no change gives 1.03", "least_change_taken_as_resolved": "0.65 eV"}}, "failed": {"barrier for electrons": "an error in a change of 1.63 eV, against a bar of 0.50 and 1.60 for predicting no change"}}, "known_limit": "Against 12 measured cases on GaN and SiC, ten of this method's conduction edges were within about 0.8 eV, as often high as low. MgO's was about 3 eV too low, and that of an oxide of Al and Ti 1.5 eV too high. So a change in the barrier for electrons between insulators was no better than predicting none. Where our DFT code holds a lanthanide's 4f shell in the core, it uses pslibrary's PAW files with an added f projector. That projector was set by agreement with VASP, so a repeat in VASP isn't wholly independent.", "caveats": ["The learned potential treated Dy as Y. DFT has Dy with its 4f shell in the core, so the edges leave out any 4f levels.", "By our own rule, a cell is partly crystallised if its cations' strongest Bragg peak is over half a perfect crystal's. Glassy ones have 0.15 to 0.4 of it, and some lie between.", "The hybrid's gaps of these glasses can miss those of real films by about 2 eV either way. Silica's is 9.9 eV against a measured 8.9 (Afanas'ev and Stesmans, 2000), and MgO's barriers on GaN are 2.3 eV for holes and 0.1 for electrons, against a measured 1.2 and 2.8 (Supardan and colleagues, 2019)."], "against_photoemission": "This very pair wasn't compared. In the check's Al₂O₃ on 4H-SiC, the insulator's conduction edge over the channel's valence edge is 0.82 eV below one group's measured value, and the barrier for holes is 0.71 eV above one group's measured value. This design may miss by another amount.", "quench_ps": 13.8, "partly_crystallised": false, "strongest_bragg_peak_of_the_cations": 0.241, "barriers_ev": {"electrons": 0.921, "holes": 2.468}, "r2scan_gap_at_one_k_point_ev": 2.292, "largest_force_left_ev_angstrom": 0.054, "structure_from_learned_potential": {"lattice_angstrom": [[9.228, 5.328, 0.0], [-9.228, 5.328, 0.0], [0.0, 0.0, 44.053]], "sites_fractional": [["Si", 0.9982, 0.5037, 0.6254], ["Si", 0.1666, 0.841, 0.622], ["Si", 0.9965, 0.0042, 0.6214], ["Si", 0.1606, 0.3354, 0.6238], ["Si", 0.3309, 0.673, 0.6217], ["Si", 0.3341, 0.172, 0.6211], ["Si", 0.4964, 0.4996, 0.6208], ["Si", 0.6655, 0.8366, 0.6238], ["Si", 0.4968, 0.9985, 0.6223], ["Si", 0.6658, 0.3375, 0.6213], ["Si", 0.8335, 0.6711, 0.6242], ["Si", 0.832, 0.1712, 0.624], ["C", 0.1628, 0.6701, 0.609], ["C", 0.3342, 0.0041, 0.6073], ["C", 0.1657, 0.172, 0.6078], ["C", 0.3294, 0.5025, 0.6089], ["C", 0.4995, 0.8349, 0.6077], ["C", 0.4998, 0.3361, 0.6068], ["C", 0.6655, 0.669, 0.6091], ["C", 0.8298, 0.0036, 0.6086], ["C", 0.6644, 0.168, 0.609], ["C", 0.834, 0.5043, 0.6091], ["C", 0.9976, 0.8361, 0.608], ["C", 0.9974, 0.3375, 0.609], ["Si", 0.1653, 0.6669, 0.5655], ["Si", 0.3335, 0.0005, 0.5647], ["Si", 0.1664, 0.1679, 0.565], ["Si", 0.3321, 0.5001, 0.5653], ["Si", 0.5002, 0.8336, 0.565], ["Si", 0.4999, 0.3335, 0.5644], ["Si", 0.6669, 0.6674, 0.5655], ["Si", 0.8324, 0.0007, 0.5654], ["Si", 0.6664, 0.1667, 0.5654], ["Si", 0.8342, 0.5011, 0.5656], ["Si", 0.9994, 0.8334, 0.5652], ["Si", 0.9994, 0.3341, 0.5657], ["C", 0.1667, 0.5, 0.5508], ["C", 0.3333, 0.8333, 0.5508], ["C", 0.1667, 1.0, 0.5508], ["C", 0.3333, 0.3333, 0.5508], ["C", 0.5, 0.6667, 0.5508], ["C", 0.5, 0.1667, 0.5508], ["C", 0.6667, 0.5, 0.5508], ["C", 0.8333, 0.8333, 0.5508], ["C", 0.6667, 1.0, 0.5508], ["C", 0.8333, 0.3333, 0.5508], ["C", 0.0, 0.6667, 0.5508], ["C", 0.0, 0.1667, 0.5508], ["Si", 0.1667, 0.5, 0.5078], ["Si", 0.3333, 0.8333, 0.5078], ["Si", 0.1667, 1.0, 0.5078], ["Si", 0.3333, 0.3333, 0.5078], ["Si", 0.5, 0.6667, 0.5078], ["Si", 0.5, 0.1667, 0.5078], ["Si", 0.6667, 0.5, 0.5078], ["Si", 0.8333, 0.8333, 0.5078], ["Si", 0.6667, 1.0, 0.5078], ["Si", 0.8333, 0.3333, 0.5078], ["Si", 0.0, 0.6667, 0.5078], ["Si", 0.0, 0.1667, 0.5078], ["C", 0.1667, 0.6667, 0.4934], ["C", 0.3333, 0.0, 0.4934], ["C", 0.1667, 0.1667, 0.4934], ["C", 0.3333, 0.5, 0.4934], ["C", 0.5, 0.8333, 0.4934], ["C", 0.5, 0.3333, 0.4934], ["C", 0.6667, 0.6667, 0.4934], ["C", 0.8333, 0.0, 0.4934], ["C", 0.6667, 0.1667, 0.4934], ["C", 0.8333, 0.5, 0.4934], ["C", 0.0, 0.8333, 0.4934], ["C", 0.0, 0.3333, 0.4934], ["Si", 0.1667, 0.6667, 0.4506], ["Si", 0.3333, 0.0, 0.4506], ["Si", 0.1667, 0.1667, 0.4506], ["Si", 0.3333, 0.5, 0.4506], ["Si", 0.5, 0.8333, 0.4506], ["Si", 0.5, 0.3333, 0.4506], ["Si", 0.6667, 0.6667, 0.4506], ["Si", 0.8333, 0.0, 0.4506], ["Si", 0.6667, 0.1667, 0.4506], ["Si", 0.8333, 0.5, 0.4506], ["Si", 0.0, 0.8333, 0.4506], ["Si", 0.0, 0.3333, 0.4506], ["C", 1.0, 0.5, 0.4364], ["C", 0.1667, 0.8333, 0.4364], ["C", 0.0, 0.0, 0.4364], ["C", 0.1667, 0.3333, 0.4364], ["C", 0.3333, 0.6667, 0.4364], ["C", 0.3333, 0.1667, 0.4364], ["C", 0.5, 0.5, 0.4364], ["C", 0.6667, 0.8333, 0.4364], ["C", 0.5, 1.0, 0.4364], ["C", 0.6667, 0.3333, 0.4364], ["C", 0.8333, 0.6667, 0.4364], ["C", 0.8333, 0.1667, 0.4364], ["Si", 1.0, 0.5, 0.3935], ["Si", 0.1667, 0.8333, 0.3935], ["Si", 0.0, 0.0, 0.3935], ["Si", 0.1667, 0.3333, 0.3935], ["Si", 0.3333, 0.6667, 0.3935], ["Si", 0.3333, 0.1667, 0.3935], ["Si", 0.5, 0.5, 0.3935], ["Si", 0.6667, 0.8333, 0.3935], ["Si", 0.5, 1.0, 0.3935], ["Si", 0.6667, 0.3333, 0.3935], ["Si", 0.8333, 0.6667, 0.3935], ["Si", 0.8333, 0.1667, 0.3935], ["C", 0.1667, 0.6667, 0.3791], ["C", 0.3333, 0.0, 0.3791], ["C", 0.1667, 0.1667, 0.3791], ["C", 0.3333, 0.5, 0.3791], ["C", 0.5, 0.8333, 0.3791], ["C", 0.5, 0.3333, 0.3791], ["C", 0.6667, 0.6667, 0.3791], ["C", 0.8333, 0.0, 0.3791], ["C", 0.6667, 0.1667, 0.3791], ["C", 0.8333, 0.5, 0.3791], ["C", 0.0, 0.8333, 0.3791], ["C", 0.0, 0.3333, 0.3791], ["H", 0.1667, 0.6667, 0.3548], ["H", 0.3333, 0.0, 0.3548], ["H", 0.1667, 0.1667, 0.3548], ["H", 0.3333, 0.5, 0.3548], ["H", 0.5, 0.8333, 0.3548], ["H", 0.5, 0.3333, 0.3548], ["H", 0.6667, 0.6667, 0.3548], ["H", 0.8333, 0.0, 0.3548], ["H", 0.6667, 0.1667, 0.3548], ["H", 0.8333, 0.5, 0.3548], ["H", 0.0, 0.8333, 0.3548], ["H", 0.0, 0.3333, 0.3548], ["Si", 0.9991, 0.5016, 0.0019], ["Si", 0.1704, 0.8343, 0.0006], ["Si", 0.9985, 0.9984, 0.9983], ["Si", 0.1621, 0.3326, 0.001], ["Si", 0.333, 0.6676, 0.9984], ["Si", 0.3314, 0.1666, 0.0005], ["Si", 0.4987, 0.4989, 0.9985], ["Si", 0.6686, 0.8347, 0.001], ["Si", 0.5015, 0.0021, 0.0008], ["Si", 0.6644, 0.331, 0.9993], ["Si", 0.8336, 0.6682, 0.9994], ["Si", 0.8347, 0.1721, 0.0018], ["C", 0.1682, 0.6676, 0.0143], ["C", 0.3342, 0.0008, 0.0149], ["C", 0.1639, 0.166, 0.0136], ["C", 0.3329, 0.5009, 0.0129], ["C", 0.4993, 0.8329, 0.0134], ["C", 0.4992, 0.3341, 0.0137], ["C", 0.6656, 0.6657, 0.014], ["C", 0.8347, 0.0026, 0.0141], ["C", 0.6659, 0.1672, 0.0149], ["C", 0.8309, 0.5001, 0.0137], ["C", 0.0017, 0.8336, 0.0135], ["C", 0.0, 0.3363, 0.016], ["Si", 0.1673, 0.6669, 0.0573], ["Si", 0.3334, 0.0003, 0.0575], ["Si", 0.1658, 0.1662, 0.0569], ["Si", 0.3336, 0.5005, 0.0567], ["Si", 0.4995, 0.8329, 0.057], ["Si", 0.5001, 0.3338, 0.0568], ["Si", 0.6663, 0.666, 0.057], ["Si", 0.8338, 0.0004, 0.0571], ["Si", 0.6663, 0.1668, 0.0575], ["Si", 0.8325, 0.5001, 0.057], ["Si", 0.0003, 0.8335, 0.0568], ["Si", 0.0001, 0.3338, 0.0581], ["C", 0.1667, 0.5, 0.0713], ["C", 0.3333, 0.8333, 0.0713], ["C", 0.1667, 1.0, 0.0713], ["C", 0.3333, 0.3333, 0.0713], ["C", 0.5, 0.6667, 0.0713], ["C", 0.5, 0.1667, 0.0713], ["C", 0.6667, 0.5, 0.0713], ["C", 0.8333, 0.8333, 0.0713], ["C", 0.6667, 1.0, 0.0713], ["C", 0.8333, 0.3333, 0.0713], ["C", 0.0, 0.6667, 0.0713], ["C", 0.0, 0.1667, 0.0713], ["Si", 0.1667, 0.5, 0.1143], ["Si", 0.3333, 0.8333, 0.1143], ["Si", 0.1667, 1.0, 0.1143], ["Si", 0.3333, 0.3333, 0.1143], ["Si", 0.5, 0.6667, 0.1143], ["Si", 0.5, 0.1667, 0.1143], ["Si", 0.6667, 0.5, 0.1143], ["Si", 0.8333, 0.8333, 0.1143], ["Si", 0.6667, 1.0, 0.1143], ["Si", 0.8333, 0.3333, 0.1143], ["Si", 0.0, 0.6667, 0.1143], ["Si", 0.0, 0.1667, 0.1143], ["C", 0.1667, 0.6667, 0.1286], ["C", 0.3333, 0.0, 0.1286], ["C", 0.1667, 0.1667, 0.1286], ["C", 0.3333, 0.5, 0.1286], ["C", 0.5, 0.8333, 0.1286], ["C", 0.5, 0.3333, 0.1286], ["C", 0.6667, 0.6667, 0.1286], ["C", 0.8333, 0.0, 0.1286], ["C", 0.6667, 0.1667, 0.1286], ["C", 0.8333, 0.5, 0.1286], ["C", 0.0, 0.8333, 0.1286], ["C", 0.0, 0.3333, 0.1286], ["Si", 0.1667, 0.6667, 0.1715], ["Si", 0.3333, 0.0, 0.1715], ["Si", 0.1667, 0.1667, 0.1715], ["Si", 0.3333, 0.5, 0.1715], ["Si", 0.5, 0.8333, 0.1715], ["Si", 0.5, 0.3333, 0.1715], ["Si", 0.6667, 0.6667, 0.1715], ["Si", 0.8333, 0.0, 0.1715], ["Si", 0.6667, 0.1667, 0.1715], ["Si", 0.8333, 0.5, 0.1715], ["Si", 0.0, 0.8333, 0.1715], ["Si", 0.0, 0.3333, 0.1715], ["C", 1.0, 0.5, 0.1856], ["C", 0.1667, 0.8333, 0.1856], ["C", 0.0, 0.0, 0.1856], ["C", 0.1667, 0.3333, 0.1856], ["C", 0.3333, 0.6667, 0.1856], ["C", 0.3333, 0.1667, 0.1856], ["C", 0.5, 0.5, 0.1856], ["C", 0.6667, 0.8333, 0.1856], ["C", 0.5, 1.0, 0.1856], ["C", 0.6667, 0.3333, 0.1856], ["C", 0.8333, 0.6667, 0.1856], ["C", 0.8333, 0.1667, 0.1856], ["Si", 1.0, 0.5, 0.2286], ["Si", 0.1667, 0.8333, 0.2286], ["Si", 0.0, 0.0, 0.2286], ["Si", 0.1667, 0.3333, 0.2286], ["Si", 0.3333, 0.6667, 0.2286], ["Si", 0.3333, 0.1667, 0.2286], ["Si", 0.5, 0.5, 0.2286], ["Si", 0.6667, 0.8333, 0.2286], ["Si", 0.5, 1.0, 0.2286], ["Si", 0.6667, 0.3333, 0.2286], ["Si", 0.8333, 0.6667, 0.2286], ["Si", 0.8333, 0.1667, 0.2286], ["C", 0.1667, 0.6667, 0.2429], ["C", 0.3333, 0.0, 0.2429], ["C", 0.1667, 0.1667, 0.2429], ["C", 0.3333, 0.5, 0.2429], ["C", 0.5, 0.8333, 0.2429], ["C", 0.5, 0.3333, 0.2429], ["C", 0.6667, 0.6667, 0.2429], ["C", 0.8333, 0.0, 0.2429], ["C", 0.6667, 0.1667, 0.2429], ["C", 0.8333, 0.5, 0.2429], ["C", 0.0, 0.8333, 0.2429], ["C", 0.0, 0.3333, 0.2429], ["H", 0.1667, 0.6667, 0.2672], ["H", 0.3333, 0.0, 0.2672], ["H", 0.1667, 0.1667, 0.2672], ["H", 0.3333, 0.5, 0.2672], ["H", 0.5, 0.8333, 0.2672], ["H", 0.5, 0.3333, 0.2672], ["H", 0.6667, 0.6667, 0.2672], ["H", 0.8333, 0.0, 0.2672], ["H", 0.6667, 0.1667, 0.2672], ["H", 0.8333, 0.5, 0.2672], ["H", 0.0, 0.8333, 0.2672], ["H", 0.0, 0.3333, 0.2672], ["O", 0.3293, 0.6848, 0.659], ["Dy", 0.3685, 0.5626, 0.8472], ["O", 0.8346, 0.1845, 0.6613], ["Al", 0.3664, 0.8314, 0.6859], ["O", 0.5396, 0.6411, 0.7762], ["Al", 0.1909, 0.4621, 0.7495], ["O", 0.9231, 0.223, 0.9109], ["O", 0.1882, 0.7339, 0.7066], ["O", 0.2533, 0.9197, 0.8641], ["O", 0.539, 0.1458, 0.8578], ["O", 0.5361, 0.2987, 0.7124], ["O", 0.1361, 0.7456, 0.8109], ["Dy", 0.8511, 0.2013, 0.7518], ["O", 0.3607, 0.222, 0.769], ["O", 0.008, 0.0105, 0.6581], ["O", 0.3866, 0.0534, 0.9101], ["Dy", 0.2995, 0.1698, 0.8682], ["Dy", 0.6216, 0.1651, 0.694], ["O", 0.9293, 0.6933, 0.8681], ["O", 0.8581, 0.3405, 0.7124], ["O", 0.197, 0.8344, 0.9627], ["Dy", 0.4801, 0.8054, 0.7593], ["O", 0.7818, 0.4084, 0.8428], ["O", 0.4274, 0.9655, 0.7917], ["O", 0.1398, 0.5224, 0.84], ["Dy", 0.804, 0.8073, 0.8662], ["O", 0.7627, 0.3693, 0.9021], ["O", 0.1239, 0.4727, 0.7131], ["Al", 0.1575, 0.6505, 0.9409], ["O", 0.1249, 0.4903, 0.9183], ["O", 0.6918, 0.9562, 0.7809], ["O", 0.1298, 0.9959, 0.7101], ["O", 0.657, 0.3421, 0.6586], ["Dy", 0.9778, 0.724, 0.7741], ["Dy", 0.6384, 0.0459, 0.8217], ["Al", 0.5795, 0.4197, 0.6821], ["O", 0.3241, 0.15, 0.9638], ["O", 0.4922, 0.4927, 0.9607], ["O", 0.835, 0.6703, 0.6613], ["Dy", 0.6635, 0.4838, 0.9291], ["O", 0.1844, 0.2337, 0.9021], ["Al", 0.1667, 0.0226, 0.671], ["Dy", 0.3051, 0.4259, 0.9262], ["O", 0.6786, 0.8353, 0.9638], ["O", 0.4028, 0.9769, 0.7142], ["O", 0.9982, 0.4995, 0.6631], ["O", 0.4823, 0.4768, 0.6582], ["Dy", 0.185, 0.2148, 0.7954], ["O", 0.2881, 0.3318, 0.8365], ["Al", 0.8261, 0.8321, 0.9421], ["Dy", 0.6899, 0.1597, 0.9276], ["Al", 0.9851, 0.3005, 0.687], ["O", 0.333, 0.4437, 0.7353], ["O", 0.8464, 0.2026, 0.9652], ["Dy", 0.9862, 0.5144, 0.8761], ["O", 0.979, 0.03, 0.7674], ["O", 0.2527, 0.6183, 0.7737], ["O", 0.9809, 0.9779, 0.9615], ["Al", 0.2181, 0.8993, 0.7219], ["O", 0.7008, 0.6918, 0.9132], ["O", 0.0505, 0.9791, 0.8831], ["O", 0.8229, 0.8597, 0.7139], ["O", 0.6633, 0.3247, 0.9622], ["Al", 0.4353, 0.9737, 0.8783], ["O", 0.6796, 0.4896, 0.7899], ["O", 0.3283, 0.1702, 0.6584], ["O", 0.4785, 0.7613, 0.7089], ["O", 0.1499, 0.3444, 0.6616], ["O", 0.8284, 0.9462, 0.9109], ["Al", 0.003, 0.343, 0.9429], ["O", 0.1852, 0.907, 0.76], ["Al", 0.3312, 0.0526, 0.7794], ["O", 0.1791, 0.8694, 0.6589], ["O", 0.4912, 0.9825, 0.6598], ["Al", 0.8381, 0.9431, 0.7952], ["Al", 0.0886, 0.8346, 0.8837], ["O", 0.9481, 0.5099, 0.7866], ["Al", 0.1213, 0.5761, 0.8032], ["O", 0.0094, 0.5055, 0.9642], ["Al", 0.3406, 0.0103, 0.9473], ["Al", 0.672, 0.8799, 0.6987], ["Al", 0.8158, 0.6976, 0.6997], ["Al", 0.6533, 0.6326, 0.8032], ["O", 0.8287, 0.6766, 0.962], ["O", 0.0769, 0.3289, 0.7756], ["O", 0.7228, 0.2299, 0.7903], ["Dy", 0.5455, 0.7777, 0.9223], ["O", 0.5703, 0.9626, 0.8999], ["O", 0.1431, 0.3314, 0.9639], ["O", 0.8353, 0.7784, 0.8007], ["O", 0.4011, 0.602, 0.8943], ["O", 0.6881, 0.0266, 0.7205], ["Dy", 0.5211, 0.4312, 0.7489], ["Al", 0.2923, 0.8932, 0.8252], ["Al", 0.7752, 0.4034, 0.8028], ["O", 0.6327, 0.5716, 0.7071], ["O", 0.5149, 0.3652, 0.8879], ["Al", 0.9872, 0.0214, 0.7253], ["O", 0.9935, 0.1794, 0.7148], ["O", 0.3266, 0.6695, 0.9598], ["Dy", 0.3442, 0.5245, 0.689], ["O", 0.9252, 0.6498, 0.7224], ["O", 0.6047, 0.6494, 0.8402], ["O", 0.2543, 0.0491, 0.816], ["O", 0.4332, 0.862, 0.8446], ["Al", 0.0162, 0.5598, 0.7026], ["O", 0.1125, 0.7203, 0.9091], ["Al", 0.6423, 0.3278, 0.8698], ["O", 0.6671, 0.8393, 0.6606], ["O", 0.8313, 0.9987, 0.833], ["O", 0.4985, 0.0086, 0.9631], ["Al", 0.9972, 0.1032, 0.9038]]}, "structure_after_r2scan": {"lattice_angstrom": [[9.228, 5.328, 0.0], [-9.228, 5.328, 0.0], [0.0, 0.0, 44.053]], "sites_fractional": [["Si", 1.0, 0.5028, 0.6248], ["Si", 0.1672, 0.8387, 0.6216], ["Si", 0.998, 0.0019, 0.6213], ["Si", 0.161, 0.3328, 0.6234], ["Si", 0.3334, 0.6712, 0.6215], ["Si", 0.3348, 0.1698, 0.6209], ["Si", 0.4991, 0.4976, 0.6209], ["Si", 0.6676, 0.8347, 0.6232], ["Si", 0.4982, 0.9965, 0.622], ["Si", 0.6673, 0.3347, 0.6211], ["Si", 0.8347, 0.6686, 0.6235], ["Si", 0.8338, 0.1693, 0.6235], ["C", 0.1652, 0.6688, 0.6088], ["C", 0.3354, 0.0023, 0.6072], ["C", 0.1664, 0.17, 0.6076], ["C", 0.3313, 0.5004, 0.6092], ["C", 0.5012, 0.8333, 0.6075], ["C", 0.501, 0.3341, 0.6068], ["C", 0.6666, 0.667, 0.6089], ["C", 0.8318, 0.0021, 0.6084], ["C", 0.6658, 0.166, 0.6088], ["C", 0.8349, 0.5021, 0.6087], ["C", 0.9983, 0.8341, 0.6076], ["C", 0.9985, 0.3362, 0.6087], ["Si", 0.1657, 0.6667, 0.5654], ["Si", 0.3338, 0.0003, 0.5648], ["Si", 0.1664, 0.1675, 0.565], ["Si", 0.3326, 0.4997, 0.5654], ["Si", 0.5004, 0.8333, 0.565], ["Si", 0.5001, 0.3331, 0.5644], ["Si", 0.667, 0.667, 0.5655], ["Si", 0.8329, 0.0005, 0.5654], ["Si", 0.6665, 0.1662, 0.5654], ["Si", 0.8343, 0.5007, 0.5655], ["Si", 0.9993, 0.833, 0.5651], ["Si", 0.9996, 0.3338, 0.5656], ["C", 0.1667, 0.5, 0.5508], ["C", 0.3333, 0.8333, 0.5508], ["C", 0.1667, 1.0, 0.5508], ["C", 0.3333, 0.3333, 0.5508], ["C", 0.5, 0.6667, 0.5508], ["C", 0.5, 0.1667, 0.5508], ["C", 0.6667, 0.5, 0.5508], ["C", 0.8333, 0.8333, 0.5508], ["C", 0.6667, 1.0, 0.5508], ["C", 0.8333, 0.3333, 0.5508], ["C", 0.0, 0.6667, 0.5508], ["C", 0.0, 0.1667, 0.5508], ["Si", 0.1667, 0.5, 0.5078], ["Si", 0.3333, 0.8333, 0.5078], ["Si", 0.1667, 1.0, 0.5078], ["Si", 0.3333, 0.3333, 0.5078], ["Si", 0.5, 0.6667, 0.5078], ["Si", 0.5, 0.1667, 0.5078], ["Si", 0.6667, 0.5, 0.5078], ["Si", 0.8333, 0.8333, 0.5078], ["Si", 0.6667, 1.0, 0.5078], ["Si", 0.8333, 0.3333, 0.5078], ["Si", 0.0, 0.6667, 0.5078], ["Si", 0.0, 0.1667, 0.5078], ["C", 0.1667, 0.6667, 0.4934], ["C", 0.3333, 0.0, 0.4934], ["C", 0.1667, 0.1667, 0.4934], ["C", 0.3333, 0.5, 0.4934], ["C", 0.5, 0.8333, 0.4934], ["C", 0.5, 0.3333, 0.4934], ["C", 0.6667, 0.6667, 0.4934], ["C", 0.8333, 0.0, 0.4934], ["C", 0.6667, 0.1667, 0.4934], ["C", 0.8333, 0.5, 0.4934], ["C", 0.0, 0.8333, 0.4934], ["C", 0.0, 0.3333, 0.4934], ["Si", 0.1667, 0.6667, 0.4506], ["Si", 0.3333, 0.0, 0.4506], ["Si", 0.1667, 0.1667, 0.4506], ["Si", 0.3333, 0.5, 0.4506], ["Si", 0.5, 0.8333, 0.4506], ["Si", 0.5, 0.3333, 0.4506], ["Si", 0.6667, 0.6667, 0.4506], ["Si", 0.8333, 0.0, 0.4506], ["Si", 0.6667, 0.1667, 0.4506], ["Si", 0.8333, 0.5, 0.4506], ["Si", 0.0, 0.8333, 0.4506], ["Si", 0.0, 0.3333, 0.4506], ["C", 1.0, 0.5, 0.4364], ["C", 0.1667, 0.8333, 0.4364], ["C", 0.0, 0.0, 0.4364], ["C", 0.1667, 0.3333, 0.4364], ["C", 0.3333, 0.6667, 0.4364], ["C", 0.3333, 0.1667, 0.4364], ["C", 0.5, 0.5, 0.4364], ["C", 0.6667, 0.8333, 0.4364], ["C", 0.5, 1.0, 0.4364], ["C", 0.6667, 0.3333, 0.4364], ["C", 0.8333, 0.6667, 0.4364], ["C", 0.8333, 0.1667, 0.4364], ["Si", 1.0, 0.5, 0.3935], ["Si", 0.1667, 0.8333, 0.3935], ["Si", 0.0, 0.0, 0.3935], ["Si", 0.1667, 0.3333, 0.3935], ["Si", 0.3333, 0.6667, 0.3935], ["Si", 0.3333, 0.1667, 0.3935], ["Si", 0.5, 0.5, 0.3935], ["Si", 0.6667, 0.8333, 0.3935], ["Si", 0.5, 1.0, 0.3935], ["Si", 0.6667, 0.3333, 0.3935], ["Si", 0.8333, 0.6667, 0.3935], ["Si", 0.8333, 0.1667, 0.3935], ["C", 0.1667, 0.6667, 0.3791], ["C", 0.3333, 0.0, 0.3791], ["C", 0.1667, 0.1667, 0.3791], ["C", 0.3333, 0.5, 0.3791], ["C", 0.5, 0.8333, 0.3791], ["C", 0.5, 0.3333, 0.3791], ["C", 0.6667, 0.6667, 0.3791], ["C", 0.8333, 0.0, 0.3791], ["C", 0.6667, 0.1667, 0.3791], ["C", 0.8333, 0.5, 0.3791], ["C", 0.0, 0.8333, 0.3791], ["C", 0.0, 0.3333, 0.3791], ["H", 0.1667, 0.6667, 0.3548], ["H", 0.3333, 0.0, 0.3548], ["H", 0.1667, 0.1667, 0.3548], ["H", 0.3333, 0.5, 0.3548], ["H", 0.5, 0.8333, 0.3548], ["H", 0.5, 0.3333, 0.3548], ["H", 0.6667, 0.6667, 0.3548], ["H", 0.8333, 0.0, 0.3548], ["H", 0.6667, 0.1667, 0.3548], ["H", 0.8333, 0.5, 0.3548], ["H", 0.0, 0.8333, 0.3548], ["H", 0.0, 0.3333, 0.3548], ["Si", 0.9992, 0.4987, 0.0014], ["Si", 0.1702, 0.8318, 0.0002], ["Si", 0.9988, 0.9958, 0.9981], ["Si", 0.1619, 0.3293, 0.001], ["Si", 0.3334, 0.6648, 0.9984], ["Si", 0.3316, 0.164, 0.9998], ["Si", 0.4995, 0.4965, 0.998], ["Si", 0.6696, 0.833, 0.0006], ["Si", 0.5021, 0.9999, 0.0007], ["Si", 0.6646, 0.3282, 0.9989], ["Si", 0.834, 0.6657, 0.999], ["Si", 0.8346, 0.1693, 0.0016], ["C", 0.1681, 0.6652, 0.014], ["C", 0.3343, 0.9987, 0.0147], ["C", 0.1646, 0.1636, 0.0135], ["C", 0.3332, 0.4983, 0.0127], ["C", 0.5001, 0.8308, 0.0131], ["C", 0.4993, 0.3316, 0.0133], ["C", 0.6661, 0.6639, 0.0136], ["C", 0.835, 0.0008, 0.014], ["C", 0.6664, 0.1651, 0.0148], ["C", 0.8314, 0.4979, 0.0134], ["C", 0.002, 0.8313, 0.0134], ["C", 0.0, 0.334, 0.0158], ["Si", 0.1672, 0.6665, 0.0571], ["Si", 0.3334, 0.9999, 0.0573], ["Si", 0.1659, 0.1656, 0.0568], ["Si", 0.3337, 0.5, 0.0565], ["Si", 0.4997, 0.8325, 0.0568], ["Si", 0.5, 0.3333, 0.0566], ["Si", 0.6663, 0.6655, 0.0567], ["Si", 0.834, 0.0003, 0.057], ["Si", 0.6663, 0.1664, 0.0574], ["Si", 0.8325, 0.4996, 0.0568], ["Si", 0.0004, 0.833, 0.0566], ["Si", 0.9999, 0.3334, 0.0579], ["C", 0.1667, 0.5, 0.0713], ["C", 0.3333, 0.8333, 0.0713], ["C", 0.1667, 1.0, 0.0713], ["C", 0.3333, 0.3333, 0.0713], ["C", 0.5, 0.6667, 0.0713], ["C", 0.5, 0.1667, 0.0713], ["C", 0.6667, 0.5, 0.0713], ["C", 0.8333, 0.8333, 0.0713], ["C", 0.6667, 1.0, 0.0713], ["C", 0.8333, 0.3333, 0.0713], ["C", 0.0, 0.6667, 0.0713], ["C", 0.0, 0.1667, 0.0713], ["Si", 0.1667, 0.5, 0.1143], ["Si", 0.3333, 0.8333, 0.1143], ["Si", 0.1667, 1.0, 0.1143], ["Si", 0.3333, 0.3333, 0.1143], ["Si", 0.5, 0.6667, 0.1143], ["Si", 0.5, 0.1667, 0.1143], ["Si", 0.6667, 0.5, 0.1143], ["Si", 0.8333, 0.8333, 0.1143], ["Si", 0.6667, 1.0, 0.1143], ["Si", 0.8333, 0.3333, 0.1143], ["Si", 0.0, 0.6667, 0.1143], ["Si", 0.0, 0.1667, 0.1143], ["C", 0.1667, 0.6667, 0.1286], ["C", 0.3333, 0.0, 0.1286], ["C", 0.1667, 0.1667, 0.1286], ["C", 0.3333, 0.5, 0.1286], ["C", 0.5, 0.8333, 0.1286], ["C", 0.5, 0.3333, 0.1286], ["C", 0.6667, 0.6667, 0.1286], ["C", 0.8333, 0.0, 0.1286], ["C", 0.6667, 0.1667, 0.1286], ["C", 0.8333, 0.5, 0.1286], ["C", 0.0, 0.8333, 0.1286], ["C", 0.0, 0.3333, 0.1286], ["Si", 0.1667, 0.6667, 0.1715], ["Si", 0.3333, 0.0, 0.1715], ["Si", 0.1667, 0.1667, 0.1715], ["Si", 0.3333, 0.5, 0.1715], ["Si", 0.5, 0.8333, 0.1715], ["Si", 0.5, 0.3333, 0.1715], ["Si", 0.6667, 0.6667, 0.1715], ["Si", 0.8333, 0.0, 0.1715], ["Si", 0.6667, 0.1667, 0.1715], ["Si", 0.8333, 0.5, 0.1715], ["Si", 0.0, 0.8333, 0.1715], ["Si", 0.0, 0.3333, 0.1715], ["C", 1.0, 0.5, 0.1856], ["C", 0.1667, 0.8333, 0.1856], ["C", 0.0, 0.0, 0.1856], ["C", 0.1667, 0.3333, 0.1856], ["C", 0.3333, 0.6667, 0.1856], ["C", 0.3333, 0.1667, 0.1856], ["C", 0.5, 0.5, 0.1856], ["C", 0.6667, 0.8333, 0.1856], ["C", 0.5, 1.0, 0.1856], ["C", 0.6667, 0.3333, 0.1856], ["C", 0.8333, 0.6667, 0.1856], ["C", 0.8333, 0.1667, 0.1856], ["Si", 1.0, 0.5, 0.2286], ["Si", 0.1667, 0.8333, 0.2286], ["Si", 0.0, 0.0, 0.2286], ["Si", 0.1667, 0.3333, 0.2286], ["Si", 0.3333, 0.6667, 0.2286], ["Si", 0.3333, 0.1667, 0.2286], ["Si", 0.5, 0.5, 0.2286], ["Si", 0.6667, 0.8333, 0.2286], ["Si", 0.5, 1.0, 0.2286], ["Si", 0.6667, 0.3333, 0.2286], ["Si", 0.8333, 0.6667, 0.2286], ["Si", 0.8333, 0.1667, 0.2286], ["C", 0.1667, 0.6667, 0.2429], ["C", 0.3333, 0.0, 0.2429], ["C", 0.1667, 0.1667, 0.2429], ["C", 0.3333, 0.5, 0.2429], ["C", 0.5, 0.8333, 0.2429], ["C", 0.5, 0.3333, 0.2429], ["C", 0.6667, 0.6667, 0.2429], ["C", 0.8333, 0.0, 0.2429], ["C", 0.6667, 0.1667, 0.2429], ["C", 0.8333, 0.5, 0.2429], ["C", 0.0, 0.8333, 0.2429], ["C", 0.0, 0.3333, 0.2429], ["H", 0.1667, 0.6667, 0.2672], ["H", 0.3333, 0.0, 0.2672], ["H", 0.1667, 0.1667, 0.2672], ["H", 0.3333, 0.5, 0.2672], ["H", 0.5, 0.8333, 0.2672], ["H", 0.5, 0.3333, 0.2672], ["H", 0.6667, 0.6667, 0.2672], ["H", 0.8333, 0.0, 0.2672], ["H", 0.6667, 0.1667, 0.2672], ["H", 0.8333, 0.5, 0.2672], ["H", 0.0, 0.8333, 0.2672], ["H", 0.0, 0.3333, 0.2672], ["O", 0.3363, 0.6809, 0.6589], ["Dy", 0.3751, 0.5428, 0.8474], ["O", 0.8379, 0.1807, 0.6608], ["Al", 0.3875, 0.8285, 0.6863], ["O", 0.5473, 0.6272, 0.7759], ["Al", 0.1951, 0.4493, 0.7491], ["O", 0.9279, 0.2099, 0.9109], ["O", 0.2092, 0.737, 0.7054], ["O", 0.2629, 0.9088, 0.864], ["O", 0.5537, 0.1341, 0.8586], ["O", 0.5352, 0.2859, 0.7115], ["O", 0.1458, 0.7332, 0.8107], ["Dy", 0.8547, 0.1816, 0.7522], ["O", 0.3647, 0.2085, 0.7688], ["O", 0.0108, 0.0084, 0.658], ["O", 0.3959, 0.0471, 0.91], ["Dy", 0.3106, 0.1584, 0.8679], ["Dy", 0.6327, 0.1591, 0.6941], ["O", 0.9346, 0.6827, 0.8689], ["O", 0.8542, 0.3104, 0.7134], ["O", 0.1974, 0.8307, 0.9623], ["Dy", 0.4888, 0.7922, 0.7589], ["O", 0.7944, 0.3966, 0.8427], ["O", 0.438, 0.953, 0.7916], ["O", 0.1481, 0.5088, 0.8399], ["Dy", 0.8089, 0.7966, 0.8666], ["O", 0.7725, 0.3614, 0.9023], ["O", 0.1245, 0.4656, 0.7129], ["Al", 0.1594, 0.642, 0.9409], ["O", 0.1263, 0.48, 0.9181], ["O", 0.6988, 0.9414, 0.7808], ["O", 0.1415, 0.9905, 0.7101], ["O", 0.6601, 0.3351, 0.6584], ["Dy", 0.9911, 0.7124, 0.7735], ["Dy", 0.648, 0.0314, 0.8219], ["Al", 0.5824, 0.4103, 0.682], ["O", 0.3247, 0.1464, 0.963], ["O", 0.4949, 0.4901, 0.9602], ["O", 0.8367, 0.6654, 0.6604], ["Dy", 0.6675, 0.4767, 0.9283], ["O", 0.1929, 0.2236, 0.901], ["Al", 0.1685, 0.0184, 0.6709], ["Dy", 0.3027, 0.4096, 0.927], ["O", 0.6815, 0.834, 0.9634], ["O", 0.4216, 0.9726, 0.7153], ["O", 0.0027, 0.5022, 0.6625], ["O", 0.4895, 0.4745, 0.6584], ["Dy", 0.1886, 0.1972, 0.7952], ["O", 0.2964, 0.3156, 0.836], ["Al", 0.8276, 0.8274, 0.942], ["Dy", 0.6878, 0.1477, 0.9275], ["Al", 0.9846, 0.2861, 0.688], ["O", 0.3383, 0.435, 0.7338], ["O", 0.8447, 0.1969, 0.9647], ["Dy", 0.9961, 0.5061, 0.876], ["O", 0.9844, 0.0151, 0.767], ["O", 0.2595, 0.6051, 0.7733], ["O", 0.982, 0.9739, 0.9614], ["Al", 0.2368, 0.9003, 0.7216], ["O", 0.6971, 0.6838, 0.9133], ["O", 0.0626, 0.9722, 0.8816], ["O", 0.8342, 0.8487, 0.713], ["O", 0.6632, 0.3197, 0.9619], ["Al", 0.4435, 0.9616, 0.8785], ["O", 0.6817, 0.47, 0.7898], ["O", 0.3282, 0.1672, 0.6581], ["O", 0.488, 0.7497, 0.7083], ["O", 0.1493, 0.3396, 0.6613], ["O", 0.8414, 0.9362, 0.9095], ["Al", 0.0013, 0.3335, 0.9425], ["O", 0.1975, 0.8978, 0.7597], ["Al", 0.3429, 0.0418, 0.7797], ["O", 0.1755, 0.8649, 0.6583], ["O", 0.4945, 0.9789, 0.6595], ["Al", 0.8436, 0.925, 0.7948], ["Al", 0.0969, 0.8258, 0.8832], ["O", 0.956, 0.4972, 0.7863], ["Al", 0.1294, 0.5626, 0.8031], ["O", 0.0104, 0.5001, 0.9637], ["Al", 0.3424, 0.0059, 0.9471], ["Al", 0.6828, 0.8675, 0.6985], ["Al", 0.826, 0.6863, 0.6991], ["Al", 0.6604, 0.6163, 0.8029], ["O", 0.8299, 0.6719, 0.9615], ["O", 0.0851, 0.3138, 0.7748], ["O", 0.7301, 0.2152, 0.7906], ["Dy", 0.5358, 0.7557, 0.9238], ["O", 0.571, 0.9437, 0.9012], ["O", 0.1408, 0.3237, 0.9639], ["O", 0.8423, 0.7609, 0.799], ["O", 0.4005, 0.5807, 0.8945], ["O", 0.6958, 0.0102, 0.7204], ["Dy", 0.5239, 0.418, 0.7486], ["Al", 0.3024, 0.8807, 0.8252], ["Al", 0.7832, 0.3894, 0.8026], ["O", 0.6457, 0.56, 0.7076], ["O", 0.5258, 0.3551, 0.8867], ["Al", 0.9963, 0.0103, 0.7253], ["O", 0.0042, 0.1686, 0.7146], ["O", 0.3273, 0.6642, 0.9597], ["Dy", 0.3432, 0.5133, 0.6879], ["O", 0.9423, 0.6443, 0.7209], ["O", 0.6125, 0.6384, 0.8396], ["O", 0.2662, 0.0369, 0.8162], ["O", 0.4426, 0.8516, 0.8447], ["Al", 0.0421, 0.5718, 0.7002], ["O", 0.1253, 0.714, 0.9083], ["Al", 0.6548, 0.3178, 0.8697], ["O", 0.671, 0.8364, 0.66], ["O", 0.8392, 0.9819, 0.8325], ["O", 0.4996, 0.0054, 0.9631], ["Al", 0.0065, 0.0944, 0.9031]]}, "definitions": "The barrier for holes is the channel's valence edge less the insulator's, and that for electrons is the insulator's conduction edge less the channel's. By our own rule, the glass's valence edge passes over one filled level for every 20 anions, which in oxides usually puts it 0.2 to 0.7 eV under the highest, and with nitrogen can put it further. Its conduction edge passes over up to as many empty levels that are spread over fewer than ten atoms.", "run_times": ["r²SCAN and HSE06 on the channel's crystal in our DFT code (8 atoms): 8 s on 16 vCPUs (Intel Xeon).", "melt, quench and vibrations of the glass with PET-MAD, 6 runs (110 atoms): 1,160 to 1,350 s each on 4 vCPUs (Intel Xeon).", "r²SCAN relaxation of the glass in our DFT code, 6 runs (110 atoms): 170 to 516 s each on 16 vCPUs (Intel Xeon).", "levels of the glass in our DFT code, once with HSE06 and twice with dielectric-dependent PBE0, 6 runs (110 atoms): 285 to 752 s each on 16 vCPUs (Intel Xeon).", "melt and quench of the insulator on the channel with PET-MAD, 10 runs (280 atoms): 725 to 2,323 s each on 16 vCPUs (AMD EPYC, Intel Xeon).", "r²SCAN relaxation of the stack in our DFT code, 10 runs (376 atoms): 175 to 543 s each on 16 vCPUs (Intel Xeon)."]}